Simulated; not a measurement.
{"formula": "Li2Ba2UO6", "space_group": "R-3m", "property": "refractive index and optical absorption", "method": {"name": "r²SCAN with spin–orbit coupling, by independent particles, with the shift that would give HSE06's gap without the coupling, and without excitons, local fields or phonons", "program": "dft", "known_error": "In our tests it missed 15 measured gaps of compounds of Tl, Pb or Bi by 0.4 eV on average, mostly too low, and eight refractive indices were 4% too high."}, "notes": ["Each transition is smeared by 0.1 eV, which limits how well an onset is placed.", "The remaining notes are on the crystal's structure and ground state.", "Where empty 5f levels set the gap, that in r²SCAN can be far narrower than a hybrid functional's, and we haven't tested it against measurement.", "With spin–orbit coupling a gap in r²SCAN is usually too narrow, so it needn't be nearer the real one than the gap without."], "caution": "Some of these results are doubtful; see the notes after them.", "structure": {"cell": {"a": 5.937, "c": 16.151}, "sites": [["Li", "6c", 0, 0, 0.425], ["Ba", "6c", 0, 0, 0.225], ["U", "3a", 0, 0, 0], ["O", "18h", 0.1584, 0.8416, 0.0801]], "relaxed_in": "r²SCAN", "starting_structure": "a calculated one from the Alexandria database"}, "values": {"refractive_index_at_long_wavelengths": 1.9, "electronic_permittivity": 3.63, "refractive_index_at_589_nm": 1.94, "refractive_index_at_589_nm_by_polarisation": {"across c": 1.91, "along c": 1.99}, "birefringence_at_long_wavelengths": 0.072, "birefringence_at_589_nm": 0.077, "abbe_number": 37, "onset_of_direct_absorption_at_1_per_μm_eV": 4.21, "onset_above_band_gap_eV": 0.37, "onset_of_direct_absorption_at_10_per_μm_eV": 5.56, "direct_absorption_at_589_nm_per_μm": 0, "efficiency_of_an_ideal_solar_cell_0.5_μm_thick_by_direct_absorption_percent": 0.1}, "ground_state": {"method": "r²SCAN", "program": "dft", "energy_above_hull_meV_per_atom": 35, "magnetic_order": "none"}, "notes_on_the_results": {"notes": ["Every transition is moved up by 1.70 eV, which without the coupling would make the least direct gap 4.20 eV, as in HSE06. The coupling narrows r²SCAN's least direct gap by 0.35 eV, to 2.15 eV, which the shift makes 3.85 eV. It narrows r²SCAN's band gap by 0.34 eV, and the same change turns the 4.19 eV in HSE06 into 3.84 eV.", "Direct absorption that is under 1 per μm, but can still matter in a thick piece, begins at the least direct gap of 3.85 eV.", "Some polarisation reaches 1 per μm at 4.17 eV, and at 4.49 eV all of them do, a spread of 0.32 eV. By axis, it is first reached at 4.49 eV across c and 4.17 eV along c. In between, the strongest absorption falls back to 0.80 per μm, at 4.45 eV.", "Up to 11 eV, the mean ε₂, smoothed by 0.1 eV, has peaks of 2.5 at 5.9 eV, 5.2 at 8.3 eV and 6.9 at 9.4 eV.", "Without the coupling, by the same functional and shift, absorption would reach 1 per μm at 4.83 eV, which is 0.64 eV above its band gap of 4.19 eV; the index at 589 nm would be 1.95; the Abbe number would be 36.6; a film's efficiency would be 0.0%.", "With an empty 5f shell, the real absorption can begin far under HSE06's gap. UO₃'s begins about 1 eV under it (Wei et al., Chem. Sci. 16, 6744, 2025), and uranyl salts absorb from 2.5 eV (Skrodzki et al., Sci. Rep. 8, 11629, 2018), though our HSE06 gives UO₂F₂ a gap of 5.0 eV. r²SCAN misplaces the f levels of uranium, so the transitions from or to them are unreliable."]}, "run_times": {"this_property": ["r²SCAN single point (11 atoms, 4×4×4 k-mesh): 9 s on 4 vCPUs (Intel Xeon).", "HSE06 single point with band energies (11 atoms, 4×4×4 k-mesh, bands at 2 k-points): 35 s on 16 vCPUs (Intel Xeon).", "r²SCAN+SOC single point with band energies (11 atoms, 4×4×4 k-mesh, with a search for the band edges over many further k-points): 6 s on 16 vCPUs (AMD EPYC).", "r²SCAN+SOC single point with independent-particle optics (11 atoms, 108 k-points, 13,500-point k-mesh for the optics, 114 empty bands): 39 min on 32 vCPUs (Intel Xeon).", "r²SCAN single point with independent-particle optics (11 atoms, 108 k-points, 13,500-point k-mesh for the optics, 95 bands): 2.0 min on 16 vCPUs (Intel Xeon).", "r²SCAN single point with independent-particle optics (11 atoms, 100 k-points, 95 bands, k·p interpolation between the k-points): 22 s on 4 vCPUs (AMD EPYC).", "Together these used 21 vCPU-hours."]}}